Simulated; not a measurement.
{"material": "amorphous SiO₂/largely crystalline HfO₂ with an oxide layer of 50% B and 50% Dy", "family": "dipole layers between amorphous silica and largely crystalline hafnia", "design": {"dopant": "B", "codopant": "Dy", "share": 50}, "added_cations_1e14_per_cm2": {"B": 3.63, "Dy": 3.63}, "method": "Learned potentials made this structure. NEP89 quenched the two films, and PET-MAD relaxed them, and then, with every mass set to 25 u, melted the middle of the stack at 5000 K, held it at 3200 K for 4.5 ps, cooled it to 1400 K in 9 ps and then to 100 K, and relaxed it. r²SCAN in our DFT code at 500 eV (PAW, Γ point, dipole correction) then relaxed it for up to 12 steps, towards 0.12 eV/Å. Atoms tagged 0 stayed where the potentials put them, and those tagged 2 moved as one body. The undoped stacks' and crystalline oxides' values were calculated beforehand in our DFT code, with the same PAW files. A threshold shift is the vacuum step of a blank, which is the same stack with a layer of HfO₂, less this stack's. The learned potential is poor for open 4f shells, so it melted Y in place of Dy, and only the DFT relaxation tells the two apart. There Dy is trivalent, with its 4f electrons held in the core, so their levels are left out of the gap.", "check_against_measurements": "This method missed its check: for six elements, differences between mean shifts were 0.32 V off, where 0.25 was allowed and predicting no change gives 0.44. That supports a large change's direction, and not its size. The other quantities are unchecked. No measured shift was compared for B. Measured with Dy alone, in other stacks: about −0.25 V from a 1 nm cap, of which an unknown share reached the interface (Van Elshocht et al., Journal of Vacuum Science and Technology B 27, 209, 2009).", "limits": "There is no silicon channel, gate metal or fixed charge, and the layer was put at the interface by hand. The potentials have no explicit long-range electrostatics. PET-MAD's energies favour large dipoles more than r²SCAN's do, so it probably exaggerates differences between layers. The slab's free faces can set its gap. The melt's height is fixed by an assumed volume for each oxide, which the added thickness mostly repeats.", "note": "This is one small glass. Its step scatters from glass to glass by 0.6 to 1.2 V, depending on the layer, so only the mean of many is a prediction. A state's shares are as our DFT code divides it among the atoms, and another division would give other shares.", "caution": "Some of these results are doubtful; see the notes after them.", "zero_of_the_shifts": "The blank only adds HfO₂ to HfO₂, which should shift nothing, yet its vacuum step lies 0.26 ± 0.05 V from that of the stack with no layer, for an unknown cause. So the zero of these shifts is unsure by about that much, and those from the blank were mostly more negative than the measured ones.", "threshold_shift_of_all_cells_V": {"mean": -0.361, "standard_error": 0.077, "cells": 128, "mean_from_the_stack_with_no_layer": -0.097}, "r2SCAN": {"vacuum_step_hafnia_less_silica_eV": -0.624, "slab_gap_eV": 4.101, "highest_filled_state_shares": {"Si": 0.0, "O": 0.95, "Hf": 0.04, "Dy": 0.0, "B": 0.0}, "lowest_empty_state_shares": {"Si": 0.04, "O": 0.53, "Hf": 0.34, "Dy": 0.08, "B": 0.01}, "threshold_shift_V": -0.992, "largest_force_left_eV_per_angstrom": 0.261, "dopants": {"B": {"effective_coordination_number": 2.7, "oxygen_bond_angstrom": 1.337, "share_of_its_oxygens_on_Si": 0.3, "share_of_its_oxygens_on_Hf": 0.4}, "Dy": {"effective_coordination_number": 5.59, "oxygen_bond_angstrom": 2.245, "share_of_its_oxygens_on_Si": 0.18, "share_of_its_oxygens_on_Hf": 0.68}}, "Si_O_Si_bridges": 42, "oxygens_on_one_Si": 12, "O_O_bonds": 0}, "structure_from_the_learned_potentials": {"cell_angstrom": [10.5, 10.5, 29.0], "elements": "Si O Si O O O O O O Si O O O O Si Si O Si O Si O O O O Si O Si Si O O Si O O Si Si Si O O O Si O Si O O O Si Si Si Si O O O O O O O O O O O Si Si O O Si O O Si O O O O Hf O O O O O O O O O O O Hf Hf Hf O Hf O O O O O Hf Hf O O Hf O Hf O O O Hf O O O O Hf Hf O O Hf O O O O Hf Hf O O Hf Hf O O Hf O O Hf O O O Hf Hf O O O Hf O Hf O Hf O Dy B O B O O O O O O Dy B O O O O Dy O Dy B", "tags": "11101010110010101110000110000110000010011010110111100110111000100001110011112122211211121222111221212222121122212221211121121112211112211221222211111111111111111111", "positions_angstrom": [[5.1, 9.349, 11.529], [0.056, 0.492, 10.26], [3.306, 7.333, 13.287], [9.895, 1.526, 6.304], [7.842, 2.311, 14.364], [2.95, 8.216, 5.582], [4.178, 6.171, 13.995], [3.954, 6.67, 9.006], [4.621, 5.731, 16.249], [7.251, 2.561, 12.902], [7.539, 0.433, 5.535], [5.524, 9.154, 5.507], [9.673, 5.808, 11.693], [8.316, 4.594, 7.947], [7.747, 10.386, 11.649], [4.426, 3.384, 8.83], [4.458, 2.869, 10.394], [6.996, 5.296, 8.768], [1.47, 2.47, 10.781], [0.412, 2.685, 6.847], [1.203, 8.597, 7.493], [1.874, 0.763, 8.471], [1.94, 2.366, 6.43], [6.39, 6.796, 8.341], [7.857, 6.608, 14.676], [10.326, 4.081, 6.282], [7.068, 9.426, 5.977], [8.041, 10.284, 8.576], [0.317, 2.795, 8.476], [5.362, 8.606, 10.116], [1.505, 2.231, 12.404], [9.375, 7.399, 7.527], [2.1, 6.208, 7.076], [9.219, 7.242, 5.91], [4.06, 9.236, 6.236], [2.875, 1.327, 7.281], [0.701, 3.187, 13.372], [3.12, 4.274, 8.501], [8.546, 5.795, 5.585], [8.108, 5.47, 11.836], [6.51, 9.612, 12.322], [1.636, 7.568, 6.303], [9.142, 9.792, 12.188], [5.764, 4.244, 8.476], [7.919, 3.983, 12.454], [4.438, 1.963, 11.749], [8.265, 1.59, 6.412], [5.088, 7.778, 8.752], [0.119, 10.115, 11.606], [4.49, 0.366, 11.353], [7.623, 10.096, 10.076], [0.289, 7.352, 5.377], [3.415, 0.221, 6.237], [7.376, 5.481, 10.367], [3.11, 2.148, 12.697], [9.588, 9.929, 8.241], [7.595, 6.472, 13.061], [5.636, 2.483, 12.719], [7.797, 1.474, 11.824], [7.849, 1.303, 7.991], [10.303, 8.498, 8.29], [2.657, 5.803, 8.551], [1.497, 5.94, 9.638], [7.112, 9.356, 7.609], [8.732, 4.411, 6.403], [4.313, 8.902, 7.787], [8.168, 8.371, 5.375], [0.925, 1.652, 9.48], [0.86, 0.678, 12.681], [10.455, 8.216, 9.87], [4.19, 2.051, 7.927], [7.878, 3.098, 5.911], [4.293, 9.917, 18.483], [0.935, 8.834, 12.194], [2.662, 8.786, 17.914], [4.947, 0.881, 15.408], [0.798, 4.267, 23.624], [7.213, 10.351, 15.796], [4.3, 4.267, 23.624], [0.8, 9.516, 23.624], [9.552, 1.858, 21.614], [4.148, 0.706, 20.032], [10.194, 3.636, 16.87], [7.8, 9.515, 23.623], [9.589, 1.854, 19.512], [0.727, 6.869, 11.152], [6.104, 7.426, 19.516], [4.301, 9.515, 23.624], [2.484, 7.364, 19.46], [6.051, 9.833, 21.804], [6.048, 1.86, 21.614], [9.551, 9.832, 21.803], [2.494, 5.948, 18.012], [4.297, 3.246, 19.755], [4.271, 4.705, 18.275], [2.549, 8.365, 23.195], [4.297, 7.075, 23.562], [4.38, 5.963, 19.858], [9.551, 3.116, 23.196], [0.199, 9.094, 16.007], [4.3, 5.7, 22.094], [7.802, 4.266, 23.625], [7.802, 7.074, 23.564], [4.302, 1.826, 23.571], [9.437, 7.256, 19.466], [2.55, 4.584, 21.806], [7.812, 0.78, 19.968], [2.69, 3.424, 17.774], [9.551, 4.58, 21.802], [6.05, 3.115, 23.197], [9.551, 8.364, 23.195], [9.758, 5.903, 18.022], [0.8, 7.074, 23.568], [4.302, 0.453, 22.098], [2.544, 7.111, 21.61], [5.824, 8.762, 17.959], [0.801, 1.825, 23.57], [9.718, 0.598, 17.938], [1.228, 9.617, 14.306], [0.965, 10.006, 18.042], [2.552, 1.863, 21.616], [8.094, 3.132, 19.173], [0.865, 4.682, 18.203], [2.55, 3.117, 23.199], [0.737, 3.181, 19.543], [4.251, 8.469, 19.903], [2.591, 2.1, 19.505], [6.052, 4.583, 21.806], [6.051, 7.108, 21.612], [6.157, 2.257, 19.438], [7.748, 5.949, 19.878], [0.943, 0.633, 19.888], [0.832, 5.973, 19.988], [7.802, 0.45, 22.097], [0.8, 5.702, 22.094], [0.625, 8.483, 19.324], [8.29, 5.201, 15.36], [7.8, 1.824, 23.566], [0.802, 0.453, 22.097], [6.22, 6.264, 17.726], [7.802, 5.7, 22.095], [9.554, 7.108, 21.612], [6.05, 8.365, 23.194], [2.551, 9.836, 21.807], [7.669, 10.004, 18.017], [5.785, 6.456, 16.431], [2.231, 6.57, 12.386], [9.539, 8.311, 16.15], [5.821, 0.868, 18.106], [5.93, 3.641, 17.86], [9.042, 7.719, 15.001], [9.0, 8.27, 17.385], [2.624, 8.298, 14.419], [6.48, 7.061, 15.444], [7.955, 4.721, 17.718], [6.111, 0.407, 15.581], [7.826, 8.494, 19.689], [2.647, 0.819, 17.869], [1.798, 0.674, 15.209], [4.22, 8.363, 12.428], [9.589, 3.486, 14.785], [3.469, 4.094, 15.054], [3.187, 2.12, 15.872], [4.024, 5.285, 15.015]]}, "structure_after_r2SCAN": {"cell_angstrom": [10.5, 10.5, 29.0], "elements": "Si O Si O O O O O O Si O O O O Si Si O Si O Si O O O O Si O Si Si O O Si O O Si Si Si O O O Si O Si O O O Si Si Si Si O O O O O O O O O O O Si Si O O Si O O Si O O O O Hf O O O O O O O O O O O Hf Hf Hf O Hf O O O O O Hf Hf O O Hf O Hf O O O Hf O O O O Hf Hf O O Hf O O O O Hf Hf O O Hf Hf O O Hf O O Hf O O O Hf Hf O O O Hf O Hf O Hf O Dy B O B O O O O O O Dy B O O O O Dy O Dy B", "tags": "11101010110010101110000110000110000010011010110111100110111000100001110011112122211211121222111221212222121122212221211121121112211112211221222211111111111111111111", "positions_angstrom": [[5.174, 9.337, 11.321], [0.041, 0.492, 10.226], [3.452, 7.273, 12.967], [9.895, 1.526, 6.304], [7.816, 2.549, 14.347], [2.95, 8.216, 5.582], [4.595, 6.191, 13.328], [3.954, 6.67, 9.006], [4.904, 5.806, 15.604], [7.298, 2.548, 12.842], [7.539, 0.433, 5.535], [5.524, 9.154, 5.507], [9.779, 5.543, 11.502], [8.316, 4.594, 7.947], [7.803, 10.284, 11.673], [4.426, 3.384, 8.83], [4.443, 2.908, 10.394], [6.981, 5.309, 8.662], [1.487, 2.441, 10.789], [0.412, 2.685, 6.847], [1.203, 8.597, 7.493], [1.874, 0.763, 8.471], [1.94, 2.366, 6.43], [6.353, 6.756, 8.128], [8.126, 6.663, 14.262], [10.326, 4.081, 6.282], [7.068, 9.426, 5.977], [8.041, 10.284, 8.576], [0.317, 2.795, 8.476], [5.562, 8.525, 9.988], [1.568, 2.064, 12.375], [9.375, 7.399, 7.527], [2.1, 6.208, 7.076], [9.219, 7.242, 5.91], [4.06, 9.236, 6.236], [2.875, 1.327, 7.281], [0.949, 3.001, 13.506], [3.12, 4.274, 8.501], [8.546, 5.795, 5.585], [8.18, 5.373, 11.597], [6.499, 9.535, 12.261], [1.636, 7.568, 6.303], [9.19, 9.567, 12.059], [5.764, 4.244, 8.476], [7.83, 3.898, 12.131], [4.512, 1.882, 11.64], [8.265, 1.59, 6.412], [5.112, 7.735, 8.663], [0.143, 9.942, 11.452], [4.637, 0.362, 11.058], [7.617, 10.181, 10.078], [0.289, 7.352, 5.377], [3.415, 0.221, 6.237], [7.405, 5.587, 10.197], [3.188, 1.878, 12.641], [9.588, 9.929, 8.241], [7.748, 6.487, 12.698], [5.702, 2.328, 12.63], [7.986, 1.331, 12.018], [7.849, 1.303, 7.991], [10.303, 8.498, 8.29], [2.657, 5.803, 8.551], [1.45, 5.959, 9.564], [7.112, 9.356, 7.609], [8.732, 4.411, 6.403], [4.313, 8.902, 7.787], [8.168, 8.371, 5.375], [0.919, 1.648, 9.476], [0.9, 0.533, 12.566], [10.475, 8.279, 9.898], [4.19, 2.051, 7.927], [7.878, 3.098, 5.911], [4.638, 10.289, 17.801], [1.047, 8.729, 12.095], [2.995, 9.158, 17.271], [4.944, 0.623, 15.05], [1.121, 4.636, 22.973], [7.359, 10.378, 15.11], [4.622, 4.636, 22.973], [1.122, 9.885, 22.973], [9.874, 2.226, 20.964], [4.556, 1.094, 19.371], [10.182, 3.653, 16.89], [8.122, 9.884, 22.972], [9.897, 2.3, 18.76], [0.728, 6.796, 11.122], [6.384, 7.815, 18.899], [4.624, 9.884, 22.973], [2.803, 7.768, 18.815], [6.373, 10.202, 21.153], [6.371, 2.228, 20.964], [9.874, 10.201, 21.152], [2.816, 6.3, 17.426], [4.558, 3.62, 19.162], [4.565, 5.026, 17.712], [2.872, 8.734, 22.544], [4.619, 7.444, 22.911], [4.665, 6.338, 19.264], [9.873, 3.485, 22.546], [0.41, 9.046, 15.637], [4.623, 6.069, 21.443], [8.125, 4.635, 22.974], [8.125, 7.443, 22.914], [4.624, 2.194, 22.92], [9.741, 7.656, 18.813], [2.872, 4.953, 21.155], [8.174, 1.118, 19.275], [2.913, 3.77, 17.115], [9.873, 4.949, 21.151], [6.373, 3.484, 22.546], [9.873, 8.733, 22.544], [10.12, 6.232, 17.373], [1.123, 7.443, 22.917], [4.624, 0.822, 21.448], [2.867, 7.48, 20.959], [6.144, 9.082, 17.322], [1.123, 2.194, 22.919], [10.012, 0.921, 17.202], [1.54, 9.497, 14.076], [1.322, 10.42, 17.318], [2.874, 2.232, 20.965], [8.289, 3.526, 18.844], [1.187, 5.052, 17.758], [2.873, 3.486, 22.548], [1.112, 3.579, 19.102], [4.562, 8.865, 19.264], [2.892, 2.463, 18.898], [6.374, 4.952, 21.155], [6.374, 7.477, 20.961], [6.429, 2.54, 18.837], [8.061, 6.334, 19.222], [1.236, 1.015, 19.174], [1.148, 6.361, 19.36], [8.124, 0.819, 21.446], [1.122, 6.071, 21.443], [0.903, 8.841, 18.584], [8.593, 5.287, 14.98], [8.123, 2.193, 22.915], [1.124, 0.822, 21.446], [6.296, 6.519, 17.209], [8.125, 6.068, 21.444], [9.876, 7.477, 20.961], [6.373, 8.734, 22.543], [2.874, 10.205, 21.156], [7.994, 10.329, 17.392], [5.989, 6.618, 15.88], [2.269, 6.439, 12.273], [9.714, 8.338, 15.671], [6.203, 1.194, 17.414], [6.23, 3.944, 17.317], [9.342, 7.742, 14.48], [9.016, 8.38, 16.81], [2.88, 8.107, 14.247], [6.77, 7.2, 14.964], [8.195, 5.07, 17.386], [6.18, 0.294, 15.088], [8.121, 8.874, 19.109], [3.035, 1.208, 17.282], [1.922, 0.572, 15.127], [4.042, 8.469, 12.038], [9.711, 3.39, 14.791], [3.921, 4.095, 14.347], [3.394, 2.231, 15.279], [4.437, 5.293, 14.358]]}, "notes_on_the_results": {"known_limit": "Where our DFT code holds a lanthanide's 4f shell in the core, it uses pslibrary's PAW files with an added f projector. That projector was set by agreement with VASP, so a repeat in VASP isn't wholly independent. "}, "run_times": ["melt and quench of 2 cells with the learned potential PET-MAD, 64 runs (164 atoms): 2,063 to 5,415 s each on 4 vCPUs (AMD EPYC, Intel Xeon).", "r²SCAN relaxation in our DFT code, 128 runs (164 atoms): 121 to 945 s each on 16 vCPUs (AMD EPYC, Intel Xeon).", "HSE06 single point in our DFT code, 4 runs (164 atoms): 488 to 1,310 s each on 16 vCPUs (AMD EPYC, Intel Xeon)."]}